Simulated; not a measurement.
{"formula": "NbH10C4OS2Cl3", "space_group": "P1", "property": "refractive index and optical absorption", "method": {"name": "r²SCAN+rVV10 by independent particles, moved to HSE06's gap, without excitons, local fields, phonons or spin–orbit coupling", "program": "dft", "known_error": "In our tests on three crystals of molecules or rare-gas atoms the refractive index was 6 to 9% too high, partly because their relaxed cells are denser than the measured ones."}, "notes": ["The onsets rest on HSE06's gap, which is too narrow in such crystals, and leave out excitons, which lower a real edge and so take back much of that error, or reverse it. In our two tests, that gap lay 0.3 and 0.4 eV above the measured edge of absorption.", "Coordinates of k are in the reciprocal axes of the conventional cell.", "The remaining notes are on the crystal's structure and ground state.", "In a crystal of molecules, the gap in r²SCAN+rVV10 was typically 35 to 45% narrower than by G₀W₀ in our tests."], "caution": "Some of these results are doubtful; see the notes after them.", "values": {"refractive_index_at_long_wavelengths": 1.83, "electronic_permittivity": 3.36, "refractive_index_at_589_nm": 1.88, "refractive_index_at_589_nm_by_polarisation": {"at 44° from c": 1.84, "at 14° from b": 1.87, "at 50° from c": 1.93}, "birefringence_at_long_wavelengths": 0.07, "birefringence_at_589_nm": 0.086, "abbe_number": 23, "onset_of_direct_absorption_at_1_per_μm_eV": 3.25, "onset_above_band_gap_eV": 0.09, "onset_of_direct_absorption_at_10_per_μm_eV": 3.84, "direct_absorption_at_589_nm_per_μm": 0, "efficiency_of_an_ideal_solar_cell_0.5_μm_thick_by_direct_absorption_percent": 1.2}, "structure": {"cell": {"a": 6.739, "b": 6.919, "c": 7.175, "alpha": 109.03, "beta": 98.81, "gamma": 113.83}, "sites": [["Nb", "1a", 0.0095, -0.0006, 0.0018], ["H", "1a", 0.1323, 0.0279, 0.5479], ["H", "1a", 0.2254, 0.8199, 0.551], ["H", "1a", 0.2152, 0.5188, 0.9097], ["H", "1a", 0.3535, 0.6584, 0.7624], ["H", "1a", 0.3883, 0.0555, 0.492], ["H", "1a", 0.4259, 0.4587, 0.8167], ["H", "1a", 0.4852, 0.577, 0.271], ["H", "1a", 0.6899, 0.4353, 0.0376], ["H", "1a", 0.7439, 0.8376, 0.4278], ["H", "1a", 0.8013, 0.482, 0.296], ["C", "1a", 0.2162, 0.9324, 0.4774], ["C", "1a", 0.375, 0.5909, 0.8771], ["C", "1a", 0.6502, 0.6984, 0.2697], ["C", "1a", 0.7794, 0.569, 0.198], ["O", "1a", 0.2776, 0.1001, 0.9802], ["S", "1a", 0.065, 0.7516, 0.2024], ["S", "1a", 0.5957, 0.8378, 0.1091], ["Cl", "1a", 0.109, 0.2961, 0.3386], ["Cl", "1a", 0.8166, 0.1261, 0.8105], ["Cl", "1a", 0.8291, 0.6146, 0.7278]], "relaxed_in": "r²SCAN+rVV10", "starting_structure": "a calculated one from the Materials Cloud three-dimensional crystals database, as copied in the data set Massive Atomic Diversity"}, "ground_state": {"method": "r²SCAN+rVV10", "program": "dft", "energy_above_hull_meV_per_atom": 48, "magnetic_order": "none"}, "notes_on_the_results": {"notes": ["Every transition is moved up by 0.91 eV, which makes the least direct gap 3.24 eV, as in HSE06. The band gap in HSE06 is 3.16 eV, and without phonons nothing is absorbed between the two.", "The transition across r²SCAN+rVV10's least direct gap, at the zone-boundary point k = (0.5, 0, 0), is forbidden or nearly so: its Kane energy 2|p|²/m is under 0.01 eV. No transition at that point up to 3.0 eV higher has a mean Kane energy of 1 eV.", "Some polarisation reaches 1 per μm at 3.24 eV, but from 3.43 to 3.76 eV none does, and only at 4.57 eV do they all. The first polarisation lies at 19° from b and the last at 33° from a, 83° apart. In between, the strongest absorption falls back to 0.00 per μm, at 3.64 eV.", "Up to 10 eV, the mean ε₂, smoothed by 0.1 eV, has 6 peaks, of which the lowest in energy and the most prominent are 0.66 at 3.9 eV, 2.4 at 4.9 eV, 3.8 at 6.3 eV and 4.0 at 8.2 eV.", "Sunlight (AM1.5G) offers 1.2 mA/cm² above the band gap of 3.16 eV, of which a film 500 nm thick on a mirror, with no reflection at its front, absorbs 0.5 by direct transitions. With only the radiative loss of a perfect absorber with that gap, a film's efficiency would be 1.2%.", "A weaker band lies below the main absorption, and the onset at 1 per μm may be either's."]}, "run_times": {"this_property": ["HSE06 single point with band energies (21 atoms, 36 k-points, bands at 7 k-points): 25 s on 16 vCPUs (AMD EPYC).", "r²SCAN+rVV10 single point with independent-particle optics (21 atoms, 72 k-points, 36-point k-mesh for the optics, 105 bands, k·p interpolation between the k-points): 25 s on 16 vCPUs (AMD EPYC).", "r²SCAN+rVV10 single point with independent-particle optics (21 atoms, 72 k-points, 1 k-point for the optics, 35 empty bands): 27 s on 16 vCPUs (AMD EPYC).", "Together these used 21 vCPU-minutes."]}}